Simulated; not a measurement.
{"formula": "ZrIr", "space_group": "Pm-3m", "property": "relaxed structure and ground state", "method": {"name": "r²SCAN", "program": "dft", "spin_orbit_shift_from": {"band gap": "r²SCAN+SOC", "formation energy": "r²SCAN+SOC"}, "in_general": "The crystal is relaxed with density functional theory in a plane-wave PAW code, using r²SCAN, a meta-GGA functional, with spin. DFT starts from a learned potential's guess (PET-MAD or PET-OMat) where that lies near the starting structure, and from the starting structure too where the guess goes far. A few collinear magnetic orders are tried wherever a moment survives, and the relaxation keeps the starting symmetry unless such an order lowers it. All this is at 0 K, for perfectly ordered crystals, without zero-point energy, spin–orbit coupling, a Hubbard U or long-range dispersion forces."}, "structure": {"cell": {"a": 3.293}, "sites": [["Zr", "1a", 0, 0, 0], ["Ir", "1b", 0.5, 0.5, 0.5]], "relaxed_in": "r²SCAN", "starting_structure": "a calculated one from the Materials Project", "before_relaxation": {"space_group": "Pm-3m", "cell": {"a": 3.317}, "sites": [["Zr", "1a", 0, 0, 0], ["Ir", "1b", 0.5, 0.5, 0.5]]}}, "values": {"volume_Å3_per_atom": 17.86, "density_g_per_cm3": 13.18, "formation_energy_eV_per_atom": -0.843, "cohesive_energy_eV_per_atom": 7.25, "band_gap_eV": 0.0, "formation_energy_with_spin_orbit_eV_per_atom": -0.83, "band_gap_with_spin_orbit_eV": 0.0, "magnetic_order": "none"}, "notes_on_the_results": {"notes": ["Relaxed ZrIr: space group Pm-3m, 2 atoms in the primitive cell, 17.86 Å³ per atom, 13.18 g/cm³", "Neighbours: Zr has 8 Ir at 2.85 Å and 6 Zr at 3.29 Å. Ir has 8 Zr at 2.85 Å and 6 Ir at 3.29 Å.", "Formation energy: −0.843 eV per atom, from ω-Zr (space group P6/mmm, lower in r²SCAN than its usual form) and fcc Ir (space group Fm-3m).", "Cohesive energy: 7.25 eV per atom, from free atoms. The elements' own are Zr 5.69, Ir 7.12. The calculated values leave out spin–orbit coupling.", "Magnetism: no moments.", "This is the lowest state found from six collinear starts. On the structure relaxed from parallel spins, rougher runs with fewer k-points give the states these energies in meV per Ir: parallel, −0.5; no moments, 0. With each relaxed and with the full k-points, the lowest of them loses its moments.", "Band gap (r²SCAN): none, so it is a metal. The density of states at the Fermi level, averaged over about 0.1 eV, is 0.86 per eV per atom.", "In r²SCAN it is a metal with spin–orbit coupling and without it. The coupling raises the density of states at the Fermi level by 0.05 per eV per atom, to 0.91.", "In r²SCAN the coupling raises the formation energy by 0.013 eV per atom, to −0.830."]}, "run_times": {"this_calculation": ["The learned potential PET-MAD, first guess at the structure, which DFT may not use (2 atoms): 11 s on 4 vCPUs (Intel Xeon).", "r²SCAN single point, 13 runs: from 4 s (2 atoms, 256 k-points, spin-polarised) to 13 s (4 atoms, 1,024 k-points, spin-polarised, light settings) on 4 vCPUs (AMD EPYC), summing to 95 s.", "r²SCAN relaxation, 6 runs (2 atoms): from 5 s (2,916 k-points, 5 steps) to 27 s (5,488 k-points, spin-polarised, 5 steps) on 4 vCPUs (AMD EPYC), summing to 94 s.", "r²SCAN single point with band energies (2 atoms, 1,372 k-points, bands at 204 k-points): 4 s on 4 vCPUs (AMD EPYC).", "r²SCAN single point with density of states (2 atoms, 4,000 k-points): 6 s on 4 vCPUs (AMD EPYC).", "r²SCAN+SOC single point with density of states (2 atoms, 4,000 k-points): 12 s on 4 vCPUs (AMD EPYC).", "Together these used 15 vCPU-minutes."]}}